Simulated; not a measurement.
{"formula": "RbSn2Br5", "space_group": "I4/mcm", "property": "infrared spectrum", "method": {"name": "r²SCAN+rVV10, from the harmonic vibrations at Γ and the Born charges, with the response to a field in r²SCAN", "program": "dft", "known_error": "In our tests of r²SCAN on 200 measured infrared and Raman lines of 41 crystals, half of the frequencies were within 1.6% and nine in ten within 7%, soft ones worst, but no intensity was compared with a measurement."}, "notes": ["By symmetry, the optical modes are 3A1g + 2B1g + 3B2g + 5Eg, seen in Raman spectra alone; 4A2u + 7Eu, seen in infrared spectra alone; and 2A1u + 3A2g + 3B1u + B2u, seen in neither.", "Only a few kinds of bond are examined in naming a mode's motion, so it may also stretch others.", "The lines are at their harmonic, transverse frequencies, and a negative one is imaginary. Stability away from Γ wasn't calculated. Intensities are areas, averaged over directions and for a mole of the formula as it's written. A relative one has the largest as 100, and is null where symmetry forbids the line. Brackets give the direction of the field that is absorbed. Only the main shares of the kinetic energy are given.", "The values leave out spin–orbit coupling.", "The remaining notes are on the crystal's structure and ground state.", "The gap of a halide in r²SCAN+rVV10 is typically 25 to 35% too narrow, by our tests."], "caution": "Some of these results are doubtful; see the notes after them.", "values": {"infrared_active_lines": 11, "strongest_line_cm-1": null, "its_intensity_km_per_mol": null, "total_intensity_km_per_mol": 1232, "highest_polar_longitudinal_frequency_cm-1": 188, "lines": [{"frequency_cm-1": -13, "symmetry": "Eu (⊥ c)", "relative_intensity": 100, "raman_active": false, "kinetic_energy": "Sn 65%, Br 32%", "motion": "stretches Sn–Br"}, {"frequency_cm-1": 40, "symmetry": "B1u", "relative_intensity": null, "raman_active": false, "kinetic_energy": "Sn 68%, Br 32%"}, {"frequency_cm-1": 41, "symmetry": "Eg", "relative_intensity": null, "raman_active": true, "kinetic_energy": "Sn 52%, Br 26%, Rb 22%"}, {"frequency_cm-1": 44, "symmetry": "Eu (⊥ c)", "relative_intensity": 0, "raman_active": false, "kinetic_energy": "Sn 42%, Br 42%, Rb 16%"}, {"frequency_cm-1": 45, "symmetry": "B1g", "relative_intensity": null, "raman_active": true, "kinetic_energy": "Sn 98%", "motion": "stretches Sn–Br"}, {"frequency_cm-1": 47, "symmetry": "A1u", "relative_intensity": null, "raman_active": false, "kinetic_energy": "Br 100%"}, {"frequency_cm-1": 52, "symmetry": "A2g", "relative_intensity": null, "raman_active": false, "kinetic_energy": "Rb 48%, Br 38%"}, {"frequency_cm-1": 54, "symmetry": "B1u", "relative_intensity": null, "raman_active": false, "kinetic_energy": "Br 85%"}, {"frequency_cm-1": 55, "symmetry": "A1g", "relative_intensity": null, "raman_active": true, "kinetic_energy": "Sn 62%, Br 38%"}, {"frequency_cm-1": 58, "symmetry": "Eg", "relative_intensity": null, "raman_active": true, "kinetic_energy": "Br 65%, Rb 24%"}, {"frequency_cm-1": 71, "symmetry": "A2u (∥ c)", "relative_intensity": 6, "raman_active": false, "kinetic_energy": "Br 58%, Rb 41%"}, {"frequency_cm-1": 73, "symmetry": "Eu (⊥ c)", "relative_intensity": 2, "raman_active": false, "kinetic_energy": "Br 64%, Rb 32%"}, {"frequency_cm-1": 75, "symmetry": "A2u (∥ c)", "relative_intensity": 0, "raman_active": false, "kinetic_energy": "Br 53%, Rb 39%"}, {"frequency_cm-1": 76, "symmetry": "B2g", "relative_intensity": null, "raman_active": true, "kinetic_energy": "Sn 54%, Br 46%"}, {"frequency_cm-1": 77, "symmetry": "Eg", "relative_intensity": null, "raman_active": true, "kinetic_energy": "Br 87%"}, {"frequency_cm-1": 77, "symmetry": "Eu (⊥ c)", "relative_intensity": 20, "raman_active": false, "kinetic_energy": "Br 53%, Rb 33%"}, {"frequency_cm-1": 77, "symmetry": "B2u", "relative_intensity": null, "raman_active": false, "kinetic_energy": "Br 100%"}, {"frequency_cm-1": 81, "symmetry": "B1g", "relative_intensity": null, "raman_active": true, "kinetic_energy": "Br 98%"}, {"frequency_cm-1": 84, "symmetry": "A2g", "relative_intensity": null, "raman_active": false, "kinetic_energy": "Rb 50%, Br 46%"}, {"frequency_cm-1": 84, "symmetry": "A1g", "relative_intensity": null, "raman_active": true, "kinetic_energy": "Br 79%, Sn 21%"}, {"frequency_cm-1": 84, "symmetry": "Eg", "relative_intensity": null, "raman_active": true, "kinetic_energy": "Br 57%, Rb 41%"}, {"frequency_cm-1": 87, "symmetry": "B2g", "relative_intensity": null, "raman_active": true, "kinetic_energy": "Br 100%"}, {"frequency_cm-1": 88, "symmetry": "A2u (∥ c)", "relative_intensity": 5, "raman_active": false, "kinetic_energy": "Br 80%"}, {"frequency_cm-1": 98, "symmetry": "Eu (⊥ c)", "relative_intensity": 1, "raman_active": false, "kinetic_energy": "Br 87%", "motion": "stretches Sn–Br"}, {"frequency_cm-1": 105, "symmetry": "A1u", "relative_intensity": null, "raman_active": false, "kinetic_energy": "Br 100%"}, {"frequency_cm-1": 113, "symmetry": "A2g", "relative_intensity": null, "raman_active": false, "kinetic_energy": "Sn 82%, Br 16%", "motion": "stretches Sn–Br"}, {"frequency_cm-1": 121, "symmetry": "Eu (⊥ c)", "relative_intensity": 4, "raman_active": false, "kinetic_energy": "Br 91%", "motion": "stretches Sn–Br"}, {"frequency_cm-1": 132, "symmetry": "B1u", "relative_intensity": null, "raman_active": false, "kinetic_energy": "Br 83%, Sn 17%", "motion": "stretches Sn–Br"}, {"frequency_cm-1": 143, "symmetry": "Eg", "relative_intensity": null, "raman_active": true, "kinetic_energy": "Br 65%, Sn 34%", "motion": "stretches Sn–Br"}, {"frequency_cm-1": 149, "symmetry": "A1g", "relative_intensity": null, "raman_active": true, "kinetic_energy": "Br 83%, Sn 17%", "motion": "stretches Sn–Br"}, {"frequency_cm-1": 152, "symmetry": "Eu (⊥ c)", "relative_intensity": 23, "raman_active": false, "kinetic_energy": "Br 76%, Sn 24%", "motion": "stretches Sn–Br"}, {"frequency_cm-1": 165, "symmetry": "A2u (∥ c)", "relative_intensity": 20, "raman_active": false, "kinetic_energy": "Br 54%, Sn 46%", "motion": "stretches Sn–Br"}, {"frequency_cm-1": 179, "symmetry": "B2g", "relative_intensity": null, "raman_active": true, "kinetic_energy": "Br 54%, Sn 46%", "motion": "stretches Sn–Br"}]}, "structure": {"cell": {"a": 8.355, "c": 14.604}, "sites": [["Rb", "4a", 0, 0, 0.25], ["Sn", "8h", 0.1777, 0.6777, 0], ["Br", "4c", 0, 0, 0], ["Br", "16l", 0.1605, 0.6605, 0.364]], "relaxed_in": "r²SCAN+rVV10", "starting_structure": "a calculated one from the Materials Project"}, "ground_state": {"method": "r²SCAN+rVV10", "program": "dft", "energy_above_hull_meV_per_atom": 0, "magnetic_order": "none"}, "notes_on_the_results": {"notes": ["The mode at 13i cm⁻¹ would give the strongest line if its frequency were real.", "The Born charges, as means over directions and each element's atoms, are 1.34 for Rb, 3.38 for Sn and −1.62 for Br. A line's dipole needn't follow from the mean Born charges, since their principal values run from 2.19 to 4.21 for Sn and from −3.02 to −0.49 for Br.", "The lowest vibration at Γ, at 13i cm⁻¹, is too near zero to tell whether the crystal would distort."]}, "run_times": {"this_property": ["r²SCAN+rVV10 finite-difference Γ-point phonons with their ground state (16 atoms, 32 k-points): 50 s on 16 vCPUs (AMD EPYC).", "r²SCAN DFPT permittivity and Born charges with their ground state (16 atoms, 32 k-points, further k-points of its own for the field's response): 12 s on 16 vCPUs (AMD EPYC).", "Together these used 17 vCPU-minutes."]}}